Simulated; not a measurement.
{"formula": "Ca5Rh19P12", "space_group": "P-62m", "property": "optical response and colour of a metal", "method": {"name": "r²SCAN", "program": "dft", "known_error": "In our tests on 21 metals, its reflectance near 633 nm missed the measured one by 4 percentage points in the median, but by 19 to 28 in copper, TiN and AuAl₂, and in an earlier test by 38 in VN."}, "notes": ["The spectrum is that of independent particles, without local fields or spin–orbit coupling. The free electrons' damping isn't calculated, but taken as 0.1 eV. The transitions between bands are smeared by 0.1 eV, and their lifetimes, which would smooth peaks and dips, are left out.", "A reflectance is a flat surface's at normal incidence, and the colour is that of its mirror reflection in daylight. They and ε are means over polarisations. The film is free-standing and has that mean ε, and the sunlight is AM1.5G. The sphere is far smaller than the wavelength, and a value for a range is a mean over photon energy.", "The lowest plasmon is taken as the first energy at which ε₁ rises through zero with an ε₂ under 2, or under 5 if that zero is sharp. The strongest peak of energy loss can lie far higher. Over 8 eV ε₁ often grazes zero, so the plasmon can be many eV wide, and another zero could have counted. Its energy hasn't been tested against measurement."], "values": {"unscreened_plasma_energy_of_free_electrons_eV": 1.4, "least_unscreened_plasma_energy_over_polarisations_eV": 0.94, "polarisation_of_plasmon_and_onset": "along c", "lowest_plasmon_eV": 19.49, "interband_onset_eV": null, "reflectance_percent": {"450 nm": 48, "550 nm": 51, "633 nm": 53, "650 nm": 53}, "permittivity_at_633_nm": {"ε1": 5.2, "ε2": 23}, "interband_ε2": {"0.5 eV": 62, "0.75 eV": 39, "1 eV": 26, "1.25 eV": 25, "1.5 eV": 23, "2 eV": 23, "3 eV": 13, "5 eV": 7.0}, "colour_CIELAB": {"L*": 77, "a*": 1, "b*": 3, "C*": 3}, "sunlight_absorbed_by_an_opaque_piece_percent": 47, "daylight_through_a_10_nm_film_percent": 22, "width_of_hyperbolic_range_eV": 0.0, "absorption_of_a_small_sphere_in_water_um2_per_um3": {"400 to 700 nm": 14, "700 to 1350 nm": 4.8}, "mean_interband_ε2_from_800_to_2500_nm": 33}, "structure": {"cell": {"a": 12.598, "c": 3.9}, "sites": [["Ca", "2c", "1/3", "2/3", 0], ["Ca", "3g", 0.1836, 0, 0.5], ["Rh", "1a", 0, 0, 0], ["Rh", "3f", 0.5459, 0, 0], ["Rh", "3g", 0.7159, 0, 0.5], ["Rh", "6j", 0.1808, 0.8039, 0], ["Rh", "6k", 0.1295, 0.4887, 0.5], ["P", "3f", 0.3658, 0, 0], ["P", "3f", 0.8188, 0, 0], ["P", "6k", 0.1681, 0.6861, 0.5]], "relaxed_in": "r²SCAN", "starting_structure": "a measured one from the Crystallography Open Database"}, "ground_state": {"method": "r²SCAN", "program": "dft", "energy_above_hull_meV_per_atom": 0, "magnetic_order": "none"}, "notes_on_the_results": {"notes": ["The DFT code found the electrons' ground state again for the spectrum, with its own PAW datasets, at the structure that an earlier build had relaxed. The spectrum's ε₁ includes, at each photon energy, the part from the empty bands above those that are summed, and from the atoms' cores where their datasets allow that.", "The free electrons' plasma energy is 1.40 eV (0.9 across c and 2.0 along c). The plasmon is given for light polarised along c, where the crystal conducts best. That polarisation's ε₁ first rises through zero at 0.33 eV, but with an ε₂ of 77 that is too damped to count as a plasmon. The lowest zero that is sharp, or has little loss, is the plasmon at 19.49 eV.", "For light polarised along c, the ε₂ of the transitions between bands is already over 1 at 0.3 eV, the lowest energy that is looked at, so no onset is given. A clear window, in which it stays under 1 just above the plasmon, is looked for only where the plasmon lies under 5 eV.", "At 633 nm, depending on the polarisation, it reflects 54% across c and 52% along c, a contrast of 2 points.", "The absorption of a small sphere of it in water has no strong, clear peak between 0.5 and 5 eV, but rises to 54 μm² per μm³ by 5 eV. The sphere's plasmon needs ε₁ near −3.5 and a small ε₂.", "From 2.62 eV to 4.50 eV, ε₁ is negative for one polarisation and positive for another, and that is the widest of several such stretches. But to count as hyperbolic it has to be larger in size than ε₂ in both, and no such range is 0.05 eV wide. Within that stretch it comes nearest at 3.56 eV, where ε is −2.1 + 11i across c and 2.4 + 11i along c.", "ε₁ only grazes zero at the plasmon of 19.49 eV, so a small change in ε₁ would remove that crossing. At energies just above the plasmon it stays under 0.01, and it turns negative again at 19.59 eV. Its widest positive stretch after that is from 19.71 eV to the spectrum's end, at 24.00 eV."]}, "run_times": {"this_property": ["r²SCAN single point with independent-particle optics (36 atoms, 176 k-points, 284 empty bands, k·p interpolation between the k-points): 2.6 min on 16 vCPUs (Intel Xeon)."]}}